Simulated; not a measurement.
{"title": "Selective deposition: H₂ [hydrogen] on what Mo(NMe₂)₄ [tetrakis(dimethylamido)molybdenum] leaves on β-Si₃N₄(0001) with 6.0 OH and 6.0 NH per nm²", "notation": "A star marks what is bound to the surface. NMe₂ is dimethylamido. Where an atom is called the face's, it may be the fragment's.", "series": [{"series": "Selective deposition: H₂ [hydrogen] on what Mo(NMe₂)₄ [tetrakis(dimethylamido)molybdenum] leaves on each surface", "what_changes": "the surface"}, {"series": "Selective deposition: H₂ [hydrogen] on what each precursor leaves on β-Si₃N₄(0001) with 6.0 OH and 6.0 NH per nm²", "what_changes": "the precursor"}, {"series": "Selective deposition: each co-reactant on what Mo(NMe₂)₄ [tetrakis(dimethylamido)molybdenum] leaves on β-Si₃N₄(0001) with 6.0 OH and 6.0 NH per nm²", "what_changes": "the co-reactant"}], "method": {"slab": "The slab was cut from the bulk crystal, with five atomic planes. Its lowest layers are held at the bulk's places, and their cut bonds are capped with H. Its top was annealed with the learned potential PET-MAD-S 1.6, and r²SCAN+rVV10 then chose among several forms. It carries the product of the fastest first reaction that was found, O–H* + Mo(NMe₂)₄ → O–Mo(NMe₂)₃* + HNMe₂. For this record DFT relaxed all but the 60 held atoms of the slab's 177 (MoSi₄₅C₆H₅₃N₆₃O₉), in a periodic cell of 13.16 by 13.16 Å at 120° (1.50 nm²) that is 30 Å high.", "dft": "Plane-wave PAW DFT, with a cutoff of 540 eV (around which the plane waves fade out), the Γ point alone, Gaussian smearing of 0.01 eV and a dipole correction. Each gas is one molecule in a box, at the same cutoff. Structures were converged on r²SCAN+rVV10's own forces, to 0.03 eV/Å unless a doubt says otherwise, by our optimiser, in which a learned potential only chooses the next point. Each energy is then a single point with a search for lower electronic states, magnetic ones included. The values in HSE06-D3(BJ), optB88-vdW, rev-vdW-DF2 and ωB97M-V are such single points on r²SCAN+rVV10's structures, and not those methods' own minima or saddles.", "search_for_poses": "The bound state is the lowest unreacted one that the searches for reactions met, so only places near the reacting sites were tried.", "search_for_reactions": "The sorts of reaction were chosen by rule, from the molecule's groups and the face's sites. Each was searched with the potential PET-MAD (PET-MAD-S 1.6, learned from r²SCAN without spin), with D3(BJ) added, from many docked starts at a few sites of each kind, by climbing from half-made bonds and by driving them. A second search with a learned potential proposed further paths. DFT followed the likeliest paths of the likeliest sorts, going by their tops and by how firmly their products are held. A product is its own path's, and a lower one may lie at another site. A saddle has a negative curvature in DFT, and was followed down on both sides. No barrier was searched for between the gas, the bound state and a path's own start. A lower path, or another reaction altogether, may exist.", "warnings": "The optimiser's points go through the program's interface for dynamics, which can warn of a trajectory's energy whenever the search jumps to an unrelated structure. A real change of electronic state at a given structure shows against its single point, and is then listed as a doubt.", "states": "All of these are r²SCAN+rVV10's, unless a key names another method. An atom's number is its place in the cell, and a bonded neighbour is any atom within about 1.3 times the sum of the covalent radii, which at a saddle can be a mere contact. Energies count from the surface before the step, with any arriving gas far away. An imaginary wavenumber is from DFT's curvature along a direction that the optimiser's model gave, so its size is a lower limit. A slab's gap and edges are those of the whole thin slab at its k-points, surface states and underside included, so they aren't the material's own. Where a molecule has no bound empty level, its LUMO is a state of its box. The dipole is the whole cell's, and is positive where its positive end is on top. Lists of vibrations hold the other atoms still, and so can give a smaller imaginary one. Positions are those of the molecule and the atoms that hold it, with the vacuum along +z."}, "known_errors": ["This method's transition states missed our check against measurements: r²SCAN+rVV10 put 18 of 19, mostly of small molecules on silicon and metals, lower against the gas than experiments do, and was off by 0.38 eV on average (76% of their mean size, or 3.7 decades in a rate at 250 °C), and rev-vdW-DF2 by 0.30 eV (59%). A second check judged r²SCAN+rVV10's mean errors by pass marks that we fixed beforehand. Its measurements are mostly of small molecules, and its desorptions mostly of weakly bound ones, near 200 K. The 55 free-energy barriers to desorption from metals were 22% off, mostly too high, which passes, but is no better than guessing one value for all (rev-vdW-DF2 was 30% off, mostly too low, and misses). Without Au and Ag r²SCAN+rVV10's error is 32%, which would miss. The 31 on bare oxides and graphite were 18% off, which passes (rev-vdW-DF2 was 29% off, and misses). The 20 prefactors of desorption were 1.5 decades off, mostly too high, which only just passes, but is no better than guessing one value for all. The 16 free-energy barriers to a first reaction on metals were 26% off, mostly too low, which misses (rev-vdW-DF2 was 26% off, mostly too low, and misses). The 14 free-energy barriers to a layer's decomposition on metals were 51% off, mostly too high, which misses, and is no better than guessing one value for all (rev-vdW-DF2 was 50% off, and misses). The worst was four times too high, in a perfect layer that left its fragments no free site, and 3 more layers gave no value. The 10 chances that a precursor reacts at a collision were 4.2 decades off, too high in 8, which misses, and is no better than guessing one value for all (rev-vdW-DF2 was 4.0 decades off, too high in 8, and misses). About half of those references are our estimates from the dose that saturates a face, whereas the calculation is for its best site. The 12 chances that H₂ or CH₄ reacts at a collision with a metal were 1.6 decades off, too high in 12, which passes (rev-vdW-DF2 was 1.0 decades off, too high in 10, and passes). The 43 full layers' densities were 27% off, which misses. On metals the outcome was right for 42 of 43 molecules that react on heating, and 18 of 27 that leave whole, which misses. Another 5 of its slowest cases hadn't ended. No rate was checked for a precursor of Mo, Ru or Hf, on a native oxide, or for any precursor on a layer.", "In r²SCAN+rVV10, 39 bound states moved by 0.02 eV on average (1% of the binding), and by 0.2 eV at most. The tops of 34 fastest reactions moved by 0.11 eV (11% of the barrier): four were lower by 0.1 to 0.5 eV, and three were higher, the worst by 0.8 and 1.2 eV. Once a slower reaction's top fell by 0.5 eV, which made it the fastest. Both searches share their potentials and their rules for sites, so they can miss the same path.", "Outside the rates, energies are electronic ones, extrapolated to no smearing, with no zero-point, thermal or entropy terms and no spin–orbit coupling. They hold for this slab and coverage, and the slab's size wasn't varied for this case.", "The face is one ideal slab, without steps, defects or impurities other than any that its description names, and it carries one such molecule in each cell.", "These are calculated steps on ideal slabs, and no forecast of whether or where a film grows, even where the methods agree. A rule that we built on such steps called 22 of 50 published cases of selective deposition rightly (44%), where always saying “no selectivity” gets 25.", "The hydroxylated Si₃N₄ slab isn't in its lowest form. The values here count from the slab as it was prepared, unless they say otherwise."], "binding": {"value": {"quantity": "adsorption energy, which is negative where it binds. With its sign turned it's the barrier to desorption, if none lies in the way of adsorption", "eV": {"r²SCAN+rVV10": -0.06, "HSE06-D3(BJ)": 0.22, "optB88-vdW": 0.04, "rev-vdW-DF2": 0.0, "ωB97M-V": 0.26}, "agreement": "The slab's 5 methods with dispersion disagree on the sign, and span 0.32 eV, about a value near zero."}, "held_by": "2 bonds between its H and the face's Mo", "shortest_distances_Å": {"its H to the face's Mo": 1.74}, "its_most_stretched_bond": "H–H, by 25%", "states": {"the surface alone": {"bonded_neighbours_Å": {"Mo150": "N152 1.90, N170 1.93, N161 1.94, O140 1.96"}, "bader_charges_e": {"Mo150": 1.89}, "gap_eV": {"r²SCAN+rVV10": 1.63, "HSE06-D3(BJ)": 2.78}, "band_edges_from_the_vacuum_eV": {"r²SCAN+rVV10": {"highest_filled": -3.17, "lowest_empty": -1.54}, "HSE06-D3(BJ)": {"highest_filled": -4.06, "lowest_empty": -1.28}}, "dipole_e_Å": -0.45}, "the free molecule": {"bonded_neighbours_Å": {"H178": "H179 0.74", "H179": "H178 0.74"}, "bader_charges_e": {"H178": 0.0, "H179": 0.0}, "homo_lumo_gap_eV": {"r²SCAN+rVV10": 10.91, "HSE06-D3(BJ)": 11.49}}, "the bound molecule": {"bonded_neighbours_Å": {"Mo150": "H178 1.74, H179 1.79, N152 1.94, N161 1.94, N170 1.97, O140 2.09", "H178": "H179 0.93, Mo150 1.74", "H179": "H178 0.93, Mo150 1.79"}, "bader_charges_e": {"Mo150": 1.95, "H178": -0.06, "H179": -0.11, "sum over the atoms from the gas": -0.17}, "gap_eV": {"r²SCAN+rVV10": 2.42, "HSE06-D3(BJ)": 3.53}, "dipole_e_Å": -0.36}}, "vibrations": {"method": "r²SCAN+rVV10, harmonic, with imaginary wavenumbers written as negative", "moving_atoms": "H2", "zero_point_energy_less_the_reactants_eV": 0.19, "wavenumbers_per_cm": [2327, 1842, 1051, 928, 702, 637]}, "positions_Å": "O140 10.91 1.14 14.35; Mo150 10.60 0.68 16.37; N152 11.45 2.26 17.09; N161 8.69 0.99 16.54; N170 11.91 -0.79 16.44; H178 10.11 -0.31 17.71; H179 10.52 0.41 18.13"}, "reactions": [{"sort": "transfer of its hydrogen to the fragment's NMe₂", "equation": "Mo(NMe₂)₃* + H₂ → MoH(NMe₂)₂* + HNMe₂", "reacting_bonds": {"where_the_path's_search_began": "at the grafted Mo, with the molecule's hydrogen going straight to the NMe₂", "bonds_to_form": ["H179–N170", "Mo150–H178"], "bonds_to_break": ["H178–H179"], "bonds_free_to_break_or_stay": ["Mo150–N170"]}, "outcome": "One saddle was found on the path.", "values": [{"quantity": "barrier, from the bound molecule to the highest saddle", "eV": {"r²SCAN+rVV10": 1.09, "HSE06-D3(BJ)": 0.92, "optB88-vdW": 1.11, "rev-vdW-DF2": 1.08, "ωB97M-V": 0.86}, "agreement": "The slab's 5 methods with dispersion span 0.25 eV, or 23% of r²SCAN+rVV10's value."}, {"quantity": "energy of the highest saddle, from the reactants apart", "eV": {"r²SCAN+rVV10": 1.04, "HSE06-D3(BJ)": 1.14, "optB88-vdW": 1.15, "rev-vdW-DF2": 1.08, "ωB97M-V": 1.12}, "agreement": "The slab's 5 methods with dispersion agree on the sign, and span 0.11 eV, or 11% of r²SCAN+rVV10's value."}, {"quantity": "reaction energy with all the products on the surface, from the reactants apart", "eV": {"r²SCAN+rVV10": 0.23, "HSE06-D3(BJ)": 0.21, "optB88-vdW": 0.36, "rev-vdW-DF2": 0.35, "ωB97M-V": 0.07}, "agreement": "The slab's 5 methods with dispersion agree on the sign, and span 0.29 eV, or 126% of r²SCAN+rVV10's value."}, {"quantity": "reaction energy with the by-product in the gas, from the reactants apart", "eV": {"r²SCAN+rVV10": 0.8, "HSE06-D3(BJ)": 0.73, "optB88-vdW": 0.91, "rev-vdW-DF2": 0.8, "ωB97M-V": 0.73}, "agreement": "The slab's 5 methods with dispersion agree on the sign, and span 0.18 eV, or 23% of r²SCAN+rVV10's value."}, {"quantity": "desorption energy of the by-product, which includes the surface's relaxation afterwards, with no barrier searched for", "eV": {"r²SCAN+rVV10": 0.57, "HSE06-D3(BJ)": 0.52, "optB88-vdW": 0.55, "rev-vdW-DF2": 0.45, "ωB97M-V": 0.66}, "agreement": "The slab's 5 methods with dispersion agree on the sign, and span 0.21 eV, or 37% of r²SCAN+rVV10's value."}], "notes": ["HSE06-D3(BJ)'s values are less sure, since the program warned of the path's end (dispersion reference change)."], "states": [{"state": "the path's start", "is": "a minimum", "energy_eV": -0.06, "lengths_Å": {"H179–N170": 2.49, "Mo150–H178": 1.74, "H178–H179": 0.93, "Mo150–N170": 1.97}, "bonded_neighbours_Å": {"Mo150": "H178 1.74, H179 1.79, N152 1.94, N161 1.94, N170 1.97, O140 2.09", "N170": "C169 1.45, C171 1.46, Mo150 1.97", "H178": "H179 0.93, Mo150 1.74", "H179": "H178 0.93, Mo150 1.79"}, "bader_charges_e": {"Mo150": 1.95, "N170": -1.14, "H178": -0.06, "H179": -0.11, "sum over the atoms from the gas": -0.17}, "gap_eV": {"r²SCAN+rVV10": 2.42, "HSE06-D3(BJ)": 3.53}, "dipole_e_Å": -0.36, "other_bonds_since_the_reactants": "Mo150–H179 formed"}, {"state": "the saddle", "is": "a saddle", "energy_eV": 1.04, "lengths_Å": {"H179–N170": 1.33, "Mo150–H178": 1.85, "H178–H179": 1.05, "Mo150–N170": 2.13}, "angles_deg": {"H178–H179–N170": 153, "Mo150–N170–H179": 58, "H179–H178–Mo150": 72, "N170–Mo150–H178": 71}, "imaginary_wavenumber_per_cm": 1057, "bonded_neighbours_Å": {"Mo150": "H179 1.83, H178 1.85, N152 1.90, N161 1.92, N170 2.13, O140 2.07, C162 2.59", "N170": "H179 1.33, C171 1.46, C169 1.46, Mo150 2.13", "H178": "Mo150 1.85", "H179": "N170 1.33, Mo150 1.83"}, "bader_charges_e": {"Mo150": 1.86, "N170": -1.14, "H178": -0.35, "H179": 0.26}, "gap_eV": {"r²SCAN+rVV10": 1.36, "HSE06-D3(BJ)": 2.67}, "dipole_e_Å": -0.46}, {"state": "the path's end", "is": "a minimum", "energy_eV": 0.23, "lengths_Å": {"H179–N170": 1.01, "Mo150–H178": 1.73, "H178–H179": 2.15, "Mo150–N170": 2.3}, "bonded_neighbours_Å": {"Mo150": "H178 1.73, N161 1.91, N152 1.91, N170 2.30, O140 2.05, C162 2.60", "N170": "H179 1.01, C171 1.46, C169 1.47, Mo150 2.30", "H178": "Mo150 1.73", "H179": "N170 1.01"}, "bader_charges_e": {"Mo150": 1.76, "N170": -1.06, "H178": -0.39, "H179": 0.37}, "gap_eV": {"r²SCAN+rVV10": 1.48, "HSE06-D3(BJ)": 2.48}, "dipole_e_Å": -0.57}, {"state": "the surface after the step", "is": "a minimum", "lengths_Å": {"Mo150–H178": 1.72}, "bonded_neighbours_Å": {"Mo150": "H178 1.72, N161 1.87, N152 1.88, O140 1.98", "H178": "Mo150 1.72"}, "bader_charges_e": {"Mo150": 1.7, "H178": -0.4}, "gap_eV": {"r²SCAN+rVV10": 1.44, "HSE06-D3(BJ)": 2.68}, "band_edges_from_the_vacuum_eV": {"r²SCAN+rVV10": {"highest_filled": -3.6, "lowest_empty": -2.17}, "HSE06-D3(BJ)": {"highest_filled": -4.39, "lowest_empty": -1.71}}, "dipole_e_Å": -0.71}, {"state": "the leaving gas", "is": "a molecule of C₂H₇N", "lengths_Å": {"H179–N170": 1.01}, "bonded_neighbours_Å": {"N170": "H179 1.01, C171 1.45, C169 1.45", "H179": "N170 1.01"}, "bader_charges_e": {"N170": -1.03, "H179": 0.34}, "homo_lumo_gap_eV": {"r²SCAN+rVV10": 5.15, "HSE06-D3(BJ)": 5.61}}], "vibrations_at_its_top": {"method": "r²SCAN+rVV10, harmonic, with imaginary wavenumbers written as negative", "moving_atoms": "C2H8MoN", "zero_point_energy_less_the_reactants_eV": 0.13, "wavenumbers_per_cm": [3112, 3098, 3049, 3031, 2940, 2937, 1960, 1676, 1506, 1491, 1484, 1471, 1448, 1422, 1250, 1195, 1152, 1137, 1114, 1059, 989, 922, 668, 514, 360, 334, 324, 247, 213, 204, 191, 184, 109, 104, 65, -1060]}, "positions_Å": {"the saddle": "O140 10.94 1.08 14.35; Mo150 10.64 0.89 16.39; N152 11.42 2.55 16.85; N161 8.81 1.32 16.80; C162 8.21 0.01 16.66; C169 11.80 -1.98 17.04; N170 12.13 -0.61 16.68; C171 13.56 -0.33 16.82; H172 12.01 -2.18 18.10; H173 10.74 -2.17 16.87; H174 12.39 -2.68 16.44; H175 13.89 -0.47 17.86; H176 13.77 0.70 16.52; H177 14.14 -1.01 16.19; H178 10.70 0.43 18.18; H179 11.52 -0.01 17.71", "the surface after the step": "O140 10.90 1.16 14.30; Mo150 10.80 1.33 16.27; N152 11.86 2.82 16.69; N161 9.00 1.28 16.78; H178 11.36 0.37 17.58"}}], "rates": {"about": "Rates are by transition-state theory, from each named method's energies on r²SCAN+rVV10's structures, with a value for each temperature. The spread is the range of the methods' logarithms. rev-vdW-DF2 and optB88-vdW are close kin, so their agreement shows little. Gases are ideal, with their translation, rigid rotation, symmetry number and spin. Calculated vibrations are r²SCAN+rVV10's harmonic ones, of the whole molecule and of the surface's light atoms that it engages. A small imaginary one counts as real, and any under 50 cm⁻¹ is raised to that. Every site is taken to cover 0.2 nm², to match the calculated one, to ignore its neighbours and to trap each molecule that strikes it while it's empty. Desorption follows from that by detailed balance. “At once” marks a constant over kT/h, about 10¹³ s⁻¹, where this theory fails and no spread is given. A reaction's rate is how fast an unreacted site is converted for good, if that were its only reaction. A product can fall back until its by-product leaves, or until a further step uses it up, which is assumed to take a second. Only the time that a site spends unreacted is counted, so a rate can exceed that step's. The rate includes the wait for a molecule, so it can't exceed the collisions, and methods that all reach that limit may still differ on the barrier. Tunnelling, other conformers and a weakly bound molecule's free gliding are left out, so the spread isn't the whole error. These are single steps on an ideal face, and not rates of growth.", "celsius": [150, 250, 350, 450], "log10_collisions_with_a_site_per_second": [5.3, 5.2, 5.2, 5.1], "the_whole_molecule": {"vibrations": "calculated", "entropy_of_adsorption_J_per_mol_K_at_250_C_and_1_bar": -133, "desorption": {"log10_rate_constant_per_second": {"r²SCAN+rVV10": ["at once", "at once", "at once", "at once"], "rev-vdW-DF2": ["at once", "at once", "at once", "at once"], "optB88-vdW": ["at once", "at once", "at once", "at once"], "HSE06-D3(BJ)": ["at once", "at once", "at once", "at once"], "ωB97M-V": ["at once", "at once", "at once", "at once"]}}, "log10_share_of_sites_taken_if_it_did_not_react": {"r²SCAN+rVV10": [-11.3, -11.2, -11.2, -11.2], "rev-vdW-DF2": [-12.0, -11.8, -11.6, -11.5], "optB88-vdW": [-12.4, -12.1, -11.9, -11.8], "HSE06-D3(BJ)": [-14.6, -13.9, -13.4, -13.1], "ωB97M-V": [-15.0, -14.2, -13.7, -13.3], "spread": [3.7, 3.0, 2.5, 2.1]}}, "reactions": [{"equation": "Mo(NMe₂)₃* + H₂ → MoH(NMe₂)₂* + HNMe₂", "vibrations": "calculated", "over_its_transition_state_from_the_bound_molecule": {"log10_prefactor_per_second_at_250_C": 13.5, "arrhenius_activation_energy_eV_at_250_C": {"r²SCAN+rVV10": 1.07, "rev-vdW-DF2": 1.05, "optB88-vdW": 1.08, "HSE06-D3(BJ)": 0.89, "ωB97M-V": 0.83}, "log10_rate_constant_per_second": {"r²SCAN+rVV10": [0.8, 3.2, 4.8, 6.0], "rev-vdW-DF2": [0.9, 3.3, 5.0, 6.1], "optB88-vdW": [0.6, 3.0, 4.7, 5.9], "HSE06-D3(BJ)": [2.9, 4.9, 6.3, 7.3], "ωB97M-V": [3.5, 5.4, 6.7, 7.7], "spread": [2.9, 2.4, 2.0, 1.8]}}, "log10_reverse_rate_constant_per_second": {"r²SCAN+rVV10": [6.1, 7.6, 8.6, 9.3], "rev-vdW-DF2": [7.0, 8.3, 9.2, 9.9], "optB88-vdW": [6.3, 7.8, 8.7, 9.4], "HSE06-D3(BJ)": [4.6, 6.3, 7.5, 8.4], "ωB97M-V": [3.2, 5.2, 6.6, 7.6], "spread": [3.8, 3.1, 2.6, 2.3]}, "desorption_of_its_by_product": {"log10_rate_constant_per_second": {"r²SCAN+rVV10": ["at once", "at once", "at once", "at once"], "rev-vdW-DF2": ["at once", "at once", "at once", "at once"], "optB88-vdW": ["at once", "at once", "at once", "at once"], "HSE06-D3(BJ)": ["at once", "at once", "at once", "at once"], "ωB97M-V": [12.0, "at once", "at once", "at once"]}}, "log10_chance_that_a_colliding_molecule_reacts_before_it_leaves": {"r²SCAN+rVV10": [-15.8, -13.2, -11.5, -10.2], "rev-vdW-DF2": [-16.3, -13.6, -11.9, -10.6], "optB88-vdW": [-17.1, -14.3, -12.4, -11.0], "HSE06-D3(BJ)": [-17.0, -14.2, -12.3, -11.0], "ωB97M-V": [-16.7, -14.0, -12.2, -10.8], "spread": [1.3, 1.1, 0.9, 0.8]}, "log10_rate_per_site_per_second": {"r²SCAN+rVV10": [-10.5, -8.0, -6.3, -5.1], "rev-vdW-DF2": [-11.0, -8.4, -6.7, -5.4], "optB88-vdW": [-11.8, -9.1, -7.2, -5.9], "HSE06-D3(BJ)": [-11.7, -9.0, -7.2, -5.8], "ωB97M-V": [-11.5, -8.8, -7.0, -5.7], "spread": [1.3, 1.1, 0.9, 0.8]}}]}, "run_times": ["r²SCAN+rVV10 relaxation, with the learned potential PET-MAD choosing the steps, 6 runs (169 to 179 atoms): 64 to 1,070 s each on 16 vCPUs (AMD EPYC, Intel Xeon).", "r²SCAN+rVV10 single point, with a search for lower electronic states, 9 runs (169 to 179 atoms): 124 to 1,568 s each on 16 vCPUs (AMD EPYC, Intel Xeon).", "r²SCAN+rVV10 relaxation of a molecule in the DFT code, with the learned potential PET-MAD choosing the steps, 2 runs (2 to 10 atoms): 13 to 43 s each on 8 vCPUs (AMD EPYC, Intel Xeon).", "r²SCAN+rVV10 single point of a molecule in the DFT code, with a search for lower electronic states, 2 runs (2 to 10 atoms): 18 to 47 s each on 8 vCPUs (AMD EPYC, Intel Xeon).", "search for the step's paths with the learned potential PET-MAD and D3(BJ) (179 atoms): 2,414 s on 16 vCPUs (AMD EPYC).", "first guesses at the step's saddles with the learned potential PET-MAD and D3(BJ) (179 atoms): 818 s on 16 vCPUs (AMD EPYC).", "searches for saddles and their ends with a learned potential, and not DFT, 3 runs (179 atoms): 17 to 90 s each on one shared H100.", "turning groups about their bonds, with no energies: 4 s on 4 vCPUs (Intel Xeon).", "checks of the proposed structures with the learned potential PET-MAD and D3(BJ) (179 atoms): 1,130 s on 8 vCPUs (AMD EPYC).", "r²SCAN+rVV10 search for saddles and their ends in the DFT code, with the learned potential PET-MAD choosing the steps (179 atoms): 2,229 s on 32 vCPUs (Intel Xeon).", "anneals by molecular dynamics, and relaxations with a learned potential, and not DFT (169 atoms): 81 s on one shared H100.", "rev-vdW-DF2 single point of a molecule in the DFT code, with a search for lower electronic states, 2 runs (2 to 10 atoms): 10 to 24 s each on 8 vCPUs (AMD EPYC).", "optB88-vdW single point of a molecule in the DFT code, with a search for lower electronic states, 2 runs (2 to 10 atoms): 10 to 24 s each on 8 vCPUs (AMD EPYC).", "HSE06-D3(BJ) single point of a molecule in the DFT code, with a search for lower electronic states, 2 runs (2 to 10 atoms): 9 to 30 s each on 8 vCPUs (AMD EPYC).", "ωB97M-V single point of a molecule in the DFT code, with a search for lower electronic states, 2 runs (2 to 10 atoms): 25 to 60 s each on 8 vCPUs (AMD EPYC).", "rev-vdW-DF2 single point, with a search for lower electronic states (177 atoms): 810 s on 16 vCPUs (Intel Xeon).", "optB88-vdW single point, with a search for lower electronic states (177 atoms): 1,253 s on 16 vCPUs (Intel Xeon).", "HSE06-D3(BJ) single point, with a search for lower electronic states (177 atoms): 3,427 s on 16 vCPUs (Intel Xeon).", "a run of the DFT code that needed more memory, 2 runs (169 to 177 atoms): 579 to 5,950 s each on 16 vCPUs (AMD EPYC, Intel Xeon).", "ωB97M-V single point, with a search for lower electronic states (177 atoms): 2,659 s on 32 vCPUs (AMD EPYC).", "rev-vdW-DF2 single points on 4 structures in the DFT code, with a search for lower electronic states (179 atoms): 3,363 s on 16 vCPUs (Intel Xeon).", "optB88-vdW single points on 4 structures in the DFT code, with a search for lower electronic states (179 atoms): 1,595 s on 16 vCPUs (Intel Xeon).", "HSE06-D3(BJ) single points on 4 structures in the DFT code, with a search for lower electronic states (179 atoms): 9,123 s on 16 vCPUs (Intel Xeon).", "ωB97M-V single points on 4 structures in the DFT code, with a search for lower electronic states (179 atoms): 6,052 s on 32 vCPUs (AMD EPYC).", "r²SCAN+rVV10 force constants by finite differences in the DFT code, 6 runs (169 to 179 atoms): 209 to 2,735 s each on 16 vCPUs (AMD EPYC, Intel Xeon).", "r²SCAN+rVV10 force constants by finite differences in the DFT code, 2 runs (2 to 10 atoms): 25 to 568 s each on 8 vCPUs (AMD EPYC, Intel Xeon)."]}